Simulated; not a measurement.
{"formula": "Sb2Te3", "space_group": "R-3m", "property": "a dopant's or impurity's charge states, levels and formation energy", "of": {"defect": "interstitial K"}, "series": ["Guests between the atoms in Sb2Te3 (R-3m)", "K between the atoms in different crystals"], "results": {"r²SCAN+rVV10": {"method": {"name": "r²SCAN+rVV10 supercell at one k-point, searched from several starting structures in PBEsol, corrected for its size, and set against HSE06's band edges, with the energies of the states that are stable or nearly so from a larger supercell of 95 atoms at four k-points", "program": "VASP 6.6.1 for the supercells and the alignment of the band edges, and our DFT code for the host's permittivities, gap in HSE06 and competing phases, with our own scripts for the search, the relaxations and the size correction", "known_error": "As it's run here, against 10 measured levels of interstitials (all in Si or Ge), this method was 0.08 eV off on average, or 7% of the gap (18% at worst), where guessing mid-gap is 27% off. Any that it didn't find in the gap (2) count as at its edge. That passed our mark. For impurities of all sorts it missed our pass mark in Ge, since it lacked over a fifth of the levels and it often mistook the change from one guest to another: 29 levels were 24% of the gap off on average, and mostly too high. The tests of the method as it's run here weren't blind: the calculation, and our rules for which values count, were refined after results on those cases had been seen, though nothing was fitted to them. Formation energies were checked only for 8 interstitial 3d metals in Si, and were 0.43 eV (16%) from measured ones on average, and mostly too low.", "formation_energies": "They are VASP's, all lowered by 0.04 eV, which is our DFT code's difference from it on single points at a charge of +1, each with its own elements. That is because VASP's PAW files here are lighter."}, "values": {"host_band_gap_in_HSE06_eV": 0.43, "stable_charges": [1, 0], "transition_levels": [{"charges": "+1/0", "rests_on": "a hydrogen-like model with r²SCAN's band mass", "above_valence_band_eV": 0.43, "below_conduction_band_eV": 0.0, "kind": "shallow donor"}], "formation_energy_with_fermi_level_at_valence_band_top_eV": {"+1": 1.32, "0": 1.75}, "formation_energy_with_fermi_level_in_mid_gap_eV": 1.53, "growth_for_these_energies": {"favours_the_defect": "most", "chemical_potentials_from_elements_at_0_K_eV": {"K": -2.0}, "in_equilibrium_with": ["elemental Sb", "solid KSbTe₂ (structure by analogy)"]}}, "bader_charges": {"method": "Bader's partition of r²SCAN+rVV10's density in our DFT code, on VASP's structures and spins, in units of e. They are usually much smaller than formal charges.", "by_the_cell's_charge": {"+1": {"guest": 0.71, "nearest_neighbours": [{"element": "Sb", "count": 2, "mean_charge": 0.55, "in_the_perfect_crystal": 0.59}, {"element": "Te", "count": 6, "mean_charge": -0.45, "in_the_perfect_crystal": -0.34}]}}}, "second_code": {"method": "Our DFT code repeated the stable states in r²SCAN+rVV10 as single points on VASP's structures and spins, with its own PAW files and its own energies of the elements. It then searched each for a lower electronic state, with the spin free and the atoms held. The structures, the band edges, any change in a larger supercell and any hydrogen-like estimate are taken from the first calculation, so those aren't checked.", "formation_energy_from_the_elements_in_mid_gap": {"VASP_eV": -0.42, "dft_eV": -0.46, "difference_as_percent": -9.5}, "search_by_charge": {"+1": "It found no state more than 0.05 eV lower."}}}, "HSE06": {"method": {"name": "HSE06 supercell at one k-point, with the atoms relaxed from where r²SCAN+rVV10 left them after a search in PBEsol, and corrected for its size, with r²SCAN+rVV10's changes of energy in a larger supercell of 95 atoms at four k-points", "program": "Our DFT code, after the semilocal runs in VASP 6.6.1, with our own scripts for the search, the relaxations and the size correction", "known_error": "As it's run here, against 9 measured levels of interstitials (all in Si or Ge), this method was 0.13 eV off on average, or 12% of the gap (28% at worst), where guessing mid-gap is 26% off. Any that it didn't find in the gap (2) count as at its edge. That missed our pass mark, since it lacked over a fifth of the levels. It gave no value for 1 more. For impurities of all sorts it missed our pass mark in Ge, since it lacked over a fifth of the levels and it often mistook the change from one guest to another: 30 levels were 24% of the gap off on average, and mostly too high. The tests of the method as it's run here weren't blind: the calculation, and our rules for which values count, were refined after results on those cases had been seen, though nothing was fitted to them."}, "values": {"host_band_gap_eV": 0.47, "stable_charges": [1, 0], "transition_levels": [{"charges": "+1/0", "rests_on": "a hydrogen-like model with r²SCAN's band mass", "above_valence_band_eV": 0.47, "below_conduction_band_eV": 0.0, "kind": "shallow donor"}]}}, "DD-RSH-CAM": {"method": {"name": "DD-RSH-CAM supercell at one k-point, with the atoms relaxed from where r²SCAN+rVV10 left them after a search in PBEsol, and corrected for its size, with r²SCAN+rVV10's changes of energy in a larger supercell of 95 atoms at four k-points", "program": "Our DFT code, after the semilocal runs in VASP 6.6.1, with our own scripts for the search, the relaxations and the size correction", "known_error": "As it's run here, against 9 measured levels of interstitials (all in Si or Ge), this method was 0.23 eV off on average, or 20% of the gap (54% at worst), and mostly too high, where guessing mid-gap is 26% off. Any that it didn't find in the gap (2) count as at its edge. That missed our pass mark, since it lacked over a fifth of the levels. It gave no value for 1 more. For impurities of all sorts it missed our pass mark in Ge, since it lacked over a fifth of the levels and it often mistook the change from one guest to another: 30 levels were 23% of the gap off on average, and mostly too high. The tests of the method as it's run here weren't blind: the calculation, and our rules for which values count, were refined after results on those cases had been seen, though nothing was fitted to them."}, "values": {"host_band_gap_eV": 0.28, "stable_charges": [1, 0], "transition_levels": [{"charges": "+1/0", "rests_on": "a hydrogen-like model with r²SCAN's band mass", "above_valence_band_eV": 0.28, "below_conduction_band_eV": 0.0, "kind": "shallow donor"}]}}}, "agreement": "The functionals r²SCAN+rVV10, HSE06 and DD-RSH-CAM agree that this defect can turn positive (a donor level), and that it is stable at a charge of +1 and 0. A level counts here however deep it is, and needn't dope the crystal. The one level that can be compared is (+1/0): r²SCAN+rVV10, HSE06 and DD-RSH-CAM make it shallow by the same hydrogen-like model, and differ by under 1% of the gap. These results aren't independent: the hybrids start from r²SCAN+rVV10's structures and spins, or from each other's, and try no other charge, and r²SCAN+rVV10 takes HSE06's band edges.", "formation_energy_from_the_elements_in_mid_gap": {"about": "The guest comes from its element at 0 K, and any atom that it replaces returns to its own, so no compound limits their chemical potentials. The Fermi level is in the middle of HSE06's gap, and each method has its own lowest charge there. The elements have r²SCAN's structures and magnetic orders in each method, but for weak moments and moves worth under 0.05 eV, and any change that r²SCAN found in a larger supercell is added in each. Unless it's noted otherwise, the r²SCAN and rev-vdW-DF2 values are VASP's, shifted by our DFT code's difference from it on single points in r²SCAN. The HSE06 value comes from the same code and supercells as its levels, with no dispersion forces. The rev-vdW-DF2 value comes from single points in VASP on r²SCAN's structures and spins, at each charge within 0.5 eV of the lowest in r²SCAN. HSE06's and rev-vdW-DF2's formation energies haven't been checked against measurements.", "r²SCAN+rVV10": {"program": "VASP, shifted towards our DFT code", "charge": 1, "energy_eV": -0.46}, "HSE06": {"program": "our DFT code", "charge": 1, "energy_eV": -0.24, "by_charge_with_fermi_level_at_valence_band_top_eV": {"+1": -0.48}}, "rev-vdW-DF2": {"program": "VASP, shifted towards our DFT code", "charge": 1, "energy_eV": -0.15}, "agreement": {"on_the_sign": "they agree", "spread_eV": 0.31, "spread_as_percent_of_the_mean_size": 109}}, "explaining_quantities": {"about": "These are for the first supercell, and the charges that came out stable, except those whose energy is only an estimate. Each functional relaxes from the last one's structure, and stops once it's predicted to gain under 8 meV more (16 in r²SCAN, after its first step), so distances may be a few hundredths of an Å off its own minimum, or still the last one's. One k-point can split bonds that should be equal, by as much as 6% for a soft centre in a narrow gap, and so a splitting of that size doesn't show a real distortion. A guest's move off its site may be false too. Orbitals are Kohn–Sham ones at the supercell's one k-point, which misses the band edges, and count from that functional's own valence-band top with no correction for the cell's charge, so they aren't transition levels. The nearest atoms needn't all be bonded.", "host_band_edges_on_r²SCAN+rVV10's_structure_with_the_mean_potentials_aligned": {"r²SCAN+rVV10": {"valence_band_top_eV": 0.0, "conduction_band_bottom_eV": 0.26}, "HSE06": {"valence_band_top_eV": -0.16, "conduction_band_bottom_eV": 0.27}}, "host_static_permittivity_in_r²SCAN_principal_values": [32.1, 232.4, 232.4], "r²SCAN+rVV10": {"moments_and_shares": "within VASP's atomic spheres", "by_charge": {"+1": {"nearest_atoms_Å": {"Te": [3.12, 3.12, 3.15, 3.15, 3.15, 3.15], "Sb": [3.4, 3.42]}, "largest_move_of_a_host_atom_Å": 0.3, "the_cell's_moment_μB": 0, "highest_filled_orbital": {"eV": -0.29, "percent_on_the_guest": 0}, "lowest_empty_orbital": {"eV": 0.36, "percent_on_the_guest": 1}}}}, "HSE06": {"moments_and_shares": "Hirshfeld's and Voronoi's, in our DFT code", "by_charge": {"+1": {"nearest_atoms_Å": {"Te": [3.16, 3.16, 3.17, 3.18, 3.19, 3.19], "Sb": [3.45, 3.46]}, "largest_move_of_a_host_atom_Å": 0.3, "the_cell's_moment_μB": 0, "highest_filled_orbital": {"eV": -0.28, "percent_on_the_guest": 0}, "lowest_empty_orbital": {"eV": 0.63, "percent_on_the_guest": 1}}}}, "DD-RSH-CAM": {"moments_and_shares": "Hirshfeld's and Voronoi's, in our DFT code", "by_charge": {"+1": {"nearest_atoms_Å": {"Te": [3.15, 3.16, 3.17, 3.18, 3.18, 3.19], "Sb": [3.42, 3.43]}, "largest_move_of_a_host_atom_Å": 0.32, "the_cell's_moment_μB": 0, "highest_filled_orbital": {"eV": -0.29, "percent_on_the_guest": 0}, "lowest_empty_orbital": {"eV": 0.45, "percent_on_the_guest": 1}}}}}, "structure": {"host": {"relaxed_in": "r²SCAN+rVV10", "relaxed_by": "our DFT code", "cell": {"a": 4.286, "c": 30.922}, "sites": [["Sb", "6c", 0, 0, 0.3973], ["Te", "3a", 0, 0, 0], ["Te", "6c", 0, 0, 0.2145]], "starting_structure": "a measured one from the Crystallography Open Database"}, "defect_in_r²SCAN+rVV10": {"supercell_vectors_Å": [[10.716, -3.712, 0.0], [-4.286, 2.475, -10.307], [0.0, 14.849, 0.0]], "the_16_nearest_atoms_from_the_guest_by_charge_Å": {"+1": [["Te", -0.01, -2.68, 1.6], ["Te", 0.03, 2.65, -1.65], ["Te", -2.3, 1.37, 1.65], ["Te", 2.36, 1.33, 1.61], ["Te", -2.34, -1.32, -1.65], ["Te", 2.3, -1.35, -1.67], ["Sb", -0.07, 0.04, 3.4], ["Sb", 0.07, -0.03, -3.42], ["Te", 0.05, 4.91, 1.44], ["Te", -0.04, -4.92, -1.47], ["Te", 4.26, -2.46, 1.47], ["Te", -4.25, 2.46, -1.53], ["Te", -4.28, -2.48, 1.45], ["Te", 4.29, 2.48, -1.49], ["Sb", 2.15, -3.77, 3.21], ["Sb", -2.14, 3.76, -3.25]]}}}, "notes": {"on all the methods": ["Charges from +1 to −1 were calculated, in a supercell of 50 atoms whose images lie 11.3 Å apart. There, at one mean-value k-point, away from Γ, VASP relaxed 36 defect structures with PBEsol, and then, with r²SCAN+rVV10, the best at each charge that the defect held. A relaxation stops, often at its first step in the second functional, once it is predicted to gain under 4 meV more in the first or 8 meV in the second (16 after its first step), and that gain is counted. One that runs out of steps may have up to 50 meV left. The size correction (after Kumagai and Oba) uses a static permittivity of 32 to over 200 by axis. Across a direct gap of only 0.29 eV that permittivity may be too large, and so the correction too small. It may also be unconverged. Of the structures in PBEsol, 24 began from random places, at a charge of +1. An earlier best structure at each such charge was also relaxed further in PBEsol, towards a tolerance of 0.2 meV. Where PBEsol left other forms near the best there, the lowest few were relaxed in r²SCAN+rVV10 too. That stage found no clearly lower state that is counted.", "Only its likeliest places and some random ones were calculated, so a lower one may have been missed.", "A guest that takes a host atom's site, and leaves that atom between the others, can count as this defect too, but the search often misses such forms. The values aren't compared with those of the two as separate defects, which may cost less.", "Only the nearest neighbours are listed, so longer bonds may be left out.", "Every value leaves out spin–orbit coupling, which in r²SCAN+rVV10 narrows the host's gap by 0.16 eV (59%).", "The host was relaxed with its symmetry kept. On a coarser k-mesh that both codes took, VASP's gap with the supercell's PAW files differs from our DFT code's in HSE06 by −0.080 eV (−18.4%), and in DD-RSH-CAM by −0.078 eV (−27.9%). The conduction-band bottom is set by our DFT code's gap, so depths below it from VASP's cells would change by as much against VASP's own.", "DD-RSH-CAM's share of exact exchange comes from the electronic permittivity in r²SCAN, and wasn't made self-consistent. Fitted to the screening in the random-phase approximation on r²SCAN's bands, its inverse range is 1.18 Å⁻¹.", "Spin–orbit coupling closes the host's gap in r²SCAN, or nearly does, and may invert its bands, so that gap's change may understate how far the edges move.", "The search can still miss a lower structure. In 91 settled defects of a random sample, twelve further random starting structures at each charge that they held lowered the least energy at some Fermi level by over 0.1 eV in 11, in r²SCAN's first supercell. The median of those falls was 0.4 eV (17% of the gap), and the largest 1.9 eV. Counting unstable charges too, 27 of 424 states fell by over 0.1 eV. This record's search had one more round than was tested there, and how often that still misses a structure wasn't measured.", "To scale any error here, 0.1 eV is 23% of this crystal's gap in HSE06. The tests and other runs of ours that the methods' notes cite mostly used earlier builds of the programs."], "on r²SCAN+rVV10": ["Aligned by the mean electrostatic potential, HSE06's valence-band top lies 0.16 eV below r²SCAN+rVV10's, and its conduction-band bottom 0.02 eV above r²SCAN+rVV10's, whose gap is 0.26 eV with the supercell's settings. Unless it is said below, a deep level stays put while those edges move, so its depth changes by that edge's shift.", "With r²SCAN+rVV10, VASP also relaxed the states that are stable or nearly so in a larger supercell, of 95 atoms whose images lie 14.9 Å apart, and corrected them likewise. That changed their energies by −0.05 eV at +1. In that cell they and the perfect crystal were last relaxed with four k-points in place of one, which by itself changed their energies by up to 0.13 eV. The results include those changes, while the structures are the first cell's. Any other charge takes the change of the nearest one that was repeated. Counting from the valence-band top, the first cell alone gave (+1/0) shallow, under 0.01 eV from the conduction-band bottom by a hydrogen-like model.", "The level (+1/0) is shallow: no deeper state of its electron was found by a search that began in PBEsol, and a hydrogen-like model with a calculated band mass of 0.28 free-electron masses binds it by under 0.01 eV.", "At a charge of +1, it has 6 Te at 3.12 to 3.15 Å and 2 Sb at 3.41 Å.", "From its element at 0 K, whatever else that would form, it costs 2.00 eV less.", "The supercell's shape and volume were held, and the strain around this K reaches its images, so the formation energies may be too high or too low.", "The chemical potentials rest on energies at 0 K in r²SCAN+rVV10, by our DFT code, of the elements, the host and any competing phases, each relaxed within its symmetry and searched for lower magnetic states in small cells. Those phases were picked from lists of known and predicted crystals by earlier calculations and learned potentials' estimates, so one may have been missed. Unmeasured cells that seem to be only the host with a little of the guest weren't counted.", "The potentials depend on a compound of which our lists have no measured structure. If it isn't really so stable, the defect would usually cost less."], "on HSE06": ["Our DFT code then relaxed the perfect cell and two of the defect's structures in HSE06, on the same lattice but without dispersion forces. The perfect cell's atoms moved by up to 0.03 Å, which gained 0.04 eV, and the defect's structures were given the same moves beforehand. The valence-band top and the gap of 0.47 eV are HSE06's by our DFT code for the crystal's own cell, whose atoms were relaxed likewise, but on a k-mesh and with its symmetry kept. That widened the gap by 0.04 eV.", "At each structure's end our DFT code searched for a lower electronic state, with the net spin free. The atoms were held in that search, so it can miss a state that is lower only once they have moved. For the states that count it found none more than 0.03 eV lower.", "With r²SCAN+rVV10, VASP also relaxed the states that are stable or nearly so in a larger supercell, of 95 atoms whose images lie 14.9 Å apart, and corrected them likewise. That changed their energies by −0.05 eV at +1. In that cell they and the perfect crystal were last relaxed with four k-points in place of one, which by itself changed their energies by up to 0.13 eV. HSE06 wasn't run in that cell, and its energies at those charges are given the same changes. Any other charge takes the change of the nearest one that was repeated.", "As the Fermi level rises through the gap, the defect's charge goes from +1 to 0. (+1/0) is shallow: no deeper state of its electron was found, and a hydrogen-like model with a calculated band mass of 0.28 free-electron masses binds it by under 0.01 eV. No negative state was found to be stable in the gap.", "Counting from the valence-band top, the study from r²SCAN+rVV10's energies, in HSE06's gap of 0.43 eV on r²SCAN's structure, has (+1/0) shallow, under 0.01 eV from the conduction-band bottom by a hydrogen-like model.", "At a charge of +1, it has 6 Te at 3.16 to 3.19 Å and 2 Sb at 3.46 Å.", "In HSE06 some of the charge is in a band at a charge of 0, so that state is left out.", "The defect's own relaxation in HSE06 gained 0.03 eV at +1.", "These further numbers aren't settled. A state at a charge of 0 isn't counted, since some of the charge is in a band. If it is counted, then by HSE06's own states, at +1 and 0, (+1/0) lies 0.07 eV inside the conduction band. The energy of so spread an electron depends on the cell. At its one k-point, the perfect crystal's lowest empty level lies 0.14 eV above the conduction-band bottom, and the electron gains up to 0.08 eV by exchange with itself.", "A shallow level's depth isn't the hybrid's own, since the model takes the mass and permittivity that the study in r²SCAN used."], "on DD-RSH-CAM": ["Our DFT code then relaxed the perfect cell and two of the defect's structures in DD-RSH-CAM, on the same lattice but without dispersion forces. The perfect cell's atoms moved by up to 0.01 Å, which gained 0.00 eV, and the defect's structures were given the same moves beforehand. The valence-band top and the gap of 0.28 eV are DD-RSH-CAM's by our DFT code for the crystal's own cell, whose atoms were relaxed likewise, but on a k-mesh and with its symmetry kept. That hardly changed the gap. DD-RSH-CAM's share of exact exchange falls from 100% at short range to 3% at long range, which is the inverse of the crystal's electronic permittivity, and is half way between at 0.4 Å.", "At each structure's end our DFT code searched for a lower electronic state, with the net spin free. The atoms were held in that search, so it can miss a state that is lower only once they have moved. For the states that count it found none more than 0.03 eV lower.", "With r²SCAN+rVV10, VASP also relaxed the states that are stable or nearly so in a larger supercell, of 95 atoms whose images lie 14.9 Å apart, and corrected them likewise. That changed their energies by −0.05 eV at +1. In that cell they and the perfect crystal were last relaxed with four k-points in place of one, which by itself changed their energies by up to 0.13 eV. DD-RSH-CAM wasn't run in that cell, and its energies at those charges are given the same changes. Any other charge takes the change of the nearest one that was repeated.", "As the Fermi level rises through the gap, the defect's charge goes from +1 to 0. (+1/0) is shallow: no deeper state of its electron was found, and a hydrogen-like model with a calculated band mass of 0.28 free-electron masses binds it by under 0.01 eV. No negative state was found to be stable in the gap.", "Counting from the valence-band top, the study from r²SCAN+rVV10's energies, in HSE06's gap of 0.4 eV, has (+1/0) shallow, under 0.01 eV from the conduction-band bottom by a hydrogen-like model.", "At a charge of +1, it has 6 Te at 3.15 to 3.19 Å and 2 Sb at 3.42 Å.", "In DD-RSH-CAM some of the charge is in a band at a charge of 0, so that state is left out.", "The defect's own relaxation in DD-RSH-CAM gained 0.01 eV at +1.", "These further numbers aren't settled. A state at a charge of 0 isn't counted, since some of the charge is in a band. If it is counted, then by DD-RSH-CAM's own states, at +1 and 0, (+1/0) lies 0.11 eV inside the conduction band. The energy of so spread an electron depends on the cell. At its one k-point, the perfect crystal's lowest empty level lies 0.15 eV above the conduction-band bottom, and the electron gains up to 0.05 eV by exchange with itself.", "A shallow level's depth isn't the hybrid's own, since the model takes the mass and permittivity that the study in r²SCAN used."]}, "run_times": ["HSE06 single point, with a search for lower states, in our DFT code (50 atoms): 193 s on 8 vCPUs (AMD EPYC).", "HSE06 relaxation, with a search for lower states, in our DFT code, 3 runs (50 to 51 atoms): 161 to 847 s each on 8 vCPUs (AMD EPYC, Intel Xeon).", "HSE06 band edges of the host in our DFT code (5 atoms): 8 s on 16 vCPUs (AMD EPYC).", "HSE06 relaxation of the host's own cell in our DFT code (5 atoms): 22 s on 8 vCPUs (Intel Xeon).", "HSE06 band edges of the host in our DFT code (5 atoms): 18 s on 8 vCPUs (Intel Xeon).", "DD-RSH-CAM single point, with a search for lower states, in our DFT code (50 atoms): 222 s on 8 vCPUs (AMD EPYC).", "DD-RSH-CAM relaxation, with a search for lower states, in our DFT code, 3 runs (50 to 51 atoms): 157 to 815 s each on 8 vCPUs (AMD EPYC, Intel Xeon).", "DD-RSH-CAM band edges of the host in our DFT code (5 atoms): 7 s on 16 vCPUs (AMD EPYC).", "DD-RSH-CAM relaxation of the host's own cell in our DFT code (5 atoms): 43 s on 8 vCPUs (Intel Xeon).", "DD-RSH-CAM band edges of the host in our DFT code (5 atoms): 16 s on 8 vCPUs (AMD EPYC).", "HSE06 single point of a reference in our DFT code (1 atoms): 9 s on 8 vCPUs (AMD EPYC).", "r²SCAN+rVV10 single point, with a search for lower states, in our DFT code, 2 runs (50 to 51 atoms): 55 to 74 s each on 8 vCPUs (AMD EPYC, Intel Xeon).", "r²SCAN+rVV10 single point of a reference in our DFT code (1 atoms): 4 s on 8 vCPUs (AMD EPYC)."]}